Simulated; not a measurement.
{"formula": "MnGe2Te2F2", "space_group": "P-4m2", "property": "vacancy", "of": {"defect": "Te vacancy", "charge": 0}, "method": {"name": "r²SCAN supercell, relaxed in a fixed cell", "program": "dft", "known_error": "In 25 pure metals the vacancy's energy was 0.3 eV from the measured one on average and up to 1.1 eV off, and five vacancies other than O's in compounds with a gap were 0.2 to 1.1 eV too low; no alloy or metallic compound was checked, and of magnetic compounds only two oxides, whose O vacancies were 0.3 and 0.9 eV too high."}, "notes": ["Only the neutral defect was calculated, though in a crystal with a gap a charged one may cost less.", "The values leave out spin–orbit coupling.", "The remaining notes are on the crystal's structure and ground state.", "r²SCAN can choose the wrong magnetic order, or give one to a crystal that really has none."], "caution": "The crystal's structure or ground state is in some doubt; see the notes after the results.", "structure": {"cell": {"a": 3.936, "c": 9.434}, "sites": [["Mn", "1a", 0, 0, 0], ["Ge", "2g", 0, 0.5, 0.3561], ["Te", "2g", 0, 0.5, 0.8032], ["F", "1c", 0.5, 0.5, 0.5], ["F", "1d", 0, 0, 0.5]], "relaxed_in": "r²SCAN", "starting_structure": "a calculated one from the Open Quantum Materials Database"}, "values": {"formation_energy_with_its_atom_put_in_its_element_eV": null, "element_as": null, "change_of_net_moment_muB": null}, "ground_state": {"method": "r²SCAN", "program": "dft", "energy_above_hull_meV_per_atom": 435, "magnetic_order": "antiferromagnetic"}, "notes_on_the_results": {"notes": ["Its energy isn't settled. Of the 46 atoms over 5.2 Å away, it moves 11 by more than the 0.5 Å that is allowed. The largest such move is Ge's 1.37 Å, so the supercell may be too small for it, or the crystal unstable. The crystal itself has a lower form, into which the defect lets it relax. With the atom put back, the supercell of 70 atoms relaxes to 84 meV per atom under the crystal, or 5.87 eV in all. There Ge has moved furthest, by 0.72 Å, and to within 0.1 Å the space group is P1. In a supercell of 70 atoms that repeats every 12.4 Å, the calculation gave 1.05 eV for the vacancy, against trigonal Te (space group P3_121). The vacancy is set against the supercell relaxed without it, which lies 5.87 eV under the undistorted crystal. A lone vacancy's energy in this crystal may be very different, so nothing here counts as a value. A learned potential (PET-OMat) finds the crystal itself ready to distort, as DFT does, so DFT started from the undistorted crystal. Other minima weren't looked for, and one may be lower.", "The remaining notes are on the crystal's structure and ground state.", "Without a U, the gap in r²SCAN of a compound with moments on an open d shell can be several times too narrow."]}, "run_times": {"this_property": ["The learned potential PET-OMat, relaxations of a supercell with a vacancy (69 atoms, 1 defect position): 2.1 min on 16 vCPUs (AMD EPYC).", "r²SCAN relaxation in a fixed cell, 2 runs (2×2×2 k-mesh, spin-polarised): 5.1 min (69 atoms, 17 steps) and 9.3 min (70 atoms, 22 steps) on 16 vCPUs (AMD EPYC).", "r²SCAN single point, 2 runs (14 atoms, spin-polarised): 15 s (40 k-points) and 30 s (135 k-points) on 4 vCPUs (AMD EPYC).", "r²SCAN single point, 2 runs (3×3×3 k-mesh, spin-polarised): 3.4 min (69 atoms) and 3.4 min (70 atoms) on 16 vCPUs (AMD EPYC).", "Together these used 6.3 vCPU-hours.", "Its runs, timed or not, include those on the perfect crystal, but not any shared ones behind its element's energy."]}}